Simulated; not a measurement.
{"formula": "KPuGe2Br8", "space_group": "P-1", "property": "band gap", "method": {"name": "HSE06, without phonons or spin–orbit coupling", "program": "dft", "known_error": "We have no test on such magnets, and in our tests on four magnetic dioxides of actinides HSE06 missed the measured gap by 0.3 eV on average."}, "notes": ["The least direct gap is taken within one spin.", "Spin–orbit coupling, which is left out, splits a partly filled f shell, and may change this gap markedly.", "Coordinates of k are in the reciprocal axes of the conventional cell.", "The remaining notes are on the crystal's structure and ground state.", "A partly filled 5f shell has several states in r²SCAN, and a calculation can end in one that is up to 0.1 eV per atom above the lowest, with another gap and another ranking of the magnetic orders.", "r²SCAN puts the filled 5f levels of plutonium too high and the empty ones too low, so the real gap may be much wider than r²SCAN's, as it was by 1.5 to 2 eV in our tests of three dioxides.", "r²SCAN+rVV10 can choose the wrong magnetic order, or give one to a crystal that really has none."], "caution": "The crystal's structure or ground state is in some doubt; see the notes after the results.", "values": {"band_gap_eV": 2.95, "gap_type": "indirect, but nearly direct", "valence_top_at": "zone-boundary point k = (0, 0.5, 0.5)", "conduction_bottom_at": "zone-boundary point k = (0.5, 0.5, 0.5)", "least_direct_gap_eV": 2.97, "least_direct_gap_at": "zone-boundary point k = (0, 0.5, 0.5)", "band_gap_with_spin_orbit_eV": null}, "structure": {"cell": {"a": 6.415, "b": 7.1, "c": 9.002, "alpha": 85.32, "beta": 87.23, "gamma": 88.43}, "sites": [["K", "1a", 0, 0, 0], ["Pu", "1b", 0, 0, 0.5], ["Ge", "2i", 0.479, 0.474, 0.2483], ["Br", "2i", 0.2489, 0.8261, 0.275], ["Br", "2i", 0.2455, 0.3415, 0.4766], ["Br", "2i", 0.2744, 0.856, 0.7267], ["Br", "2i", 0.2567, 0.3728, 0.055]], "relaxed_in": "r²SCAN+rVV10", "starting_structure": "a calculated one from the Alexandria database"}, "ground_state": {"method": "r²SCAN+rVV10", "program": "dft", "energy_above_hull_meV_per_atom": 67, "band_gap_eV": 1.05, "band_gap_with_spin_orbit_eV": 0.86, "magnetic_order": "ferromagnetic", "kind_of_order_is_decided_in_this_method": false}, "notes_on_the_results": {"notes": ["Both edges belong to the majority spin.", "HSE06 with spin–orbit coupling isn't set up here for magnets. The change that the coupling makes in r²SCAN+rVV10 would leave a gap of 2.76 eV, but what it does to this partly filled shell there needn't hold in HSE06.", "The remaining notes are on the crystal's structure and ground state.", "The ground state's moments on plutonium are the spins alone, without the orbital moments that spin–orbit coupling brings. The real moments on plutonium, and their order, may be quite different, or they may vanish.", "The magnetic order is undecided, since the lowest states are too close to rank with confidence."]}, "run_times": {"this_property": ["HSE06 single point with band energies, 2 runs (12 atoms, 24 k-points, bands at 5 k-points, spin-polarised): 14 to 19 min each on 16 vCPUs (AMD EPYC).", "PBEsol+U single point, 2 runs (12 atoms, 8 k-points, spin-polarised): 9 to 27 s each on 4 vCPUs (AMD EPYC).", "PBEsol+U search for the lowest filling of the orbitals (12 atoms, 8 k-points, spin-polarised, light settings): 36 s on 4 vCPUs (AMD EPYC).", "Together these used 9.1 vCPU-hours."]}}